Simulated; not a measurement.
{"formula": "SrNi2P2", "space_group": "I4/mmm", "property": "dilute substitutional solute", "of": {"solute": "Se"}, "method": {"name": "r²SCAN supercell, relaxed in a fixed cell and corrected for its strain", "program": "dft", "known_error": "In pure non-magnetic metals, plain r²SCAN missed 22 measured heats of solution by 0.13 eV on average and up to 0.5, 32 changes of volume by 0.6 Å³ and up to 3.8, with transition metals' the worst, and 18 bindings with a vacancy by 0.07 eV and up to 0.2, and all three heats at saturation were 0.3 to 0.7 eV too high; no compound was checked."}, "notes": ["One atom of Se took the place of one of P or Sr or Ni in a supercell of 60 atoms that repeats every 11.0 Å, and the atoms were relaxed in the fixed cell. Each of three unlike sites was calculated."], "structure": {"cell": {"a": 3.888, "c": 11.101}, "sites": [["Sr", "2a", 0, 0, 0], ["Ni", "4d", 0, 0.5, 0.25], ["P", "4e", 0, 0, 0.3485]], "relaxed_in": "r²SCAN", "starting_structure": "a calculated one from the Materials Cloud three-dimensional crystals database, as copied in the data set Massive Atomic Diversity"}, "values": {"replaces": "P", "heat_of_solution_from_its_element_eV": -0.55, "chemical_potential_of_the_replaced_atom_for_that_heat_from_its_element_eV": -0.56, "heat_of_solution_at_saturation_eV": 2.22, "change_of_volume_Å3_per_solute_atom": 4.5}, "ground_state": {"method": "r²SCAN", "program": "dft", "energy_above_hull_meV_per_atom": 0, "magnetic_order": "none"}, "notes_on_the_results": {"notes": ["Its heat of solution on P is −0.55 eV, counted from trigonal Se (space group P3_121), so dissolving it gives off heat. That is for the growth of the host that favours the solute most, with a chemical potential, counted from the element at 0 K, of −0.56 eV for P, in equilibrium with solid SrNi₅P₃ from the Materials Project and solid SrP from the Materials Project. The heat would be 1.42 eV on Sr and 2.47 eV on Ni, in the growth that favours each. So those differences needn't be site preferences. The Se prefers the site of P to that of Sr by 2.17 eV where the host is grown poorest in P, and the site of P to that of Sr by 1.80 eV where it is poorest in Sr or Ni. At saturation the heat on P is 2.22 eV, with chemical potentials, counted from the elements at 0 K, of −2.60 eV for Se and −0.39 eV for P, in equilibrium with solid Sr₃P₄ from the Materials Project, solid SrSe from the Materials Project and solid SrNi₉P₅ from the Materials Project. The higher the heat at saturation, the less dissolves.", "With the Se on P, relaxing moves the nearest atoms: 4 Ni by 0.16 Å outwards. The Se ends 0.15 Å off the site, and as nearest neighbours has 4 Ni at 2.46 Å. By the cell's stress and the host's bulk modulus, each atom of Se would swell the crystal by 4.5 Å³, or 27% of a mean atom's volume. This state has no moments, and no run started with one on the solute.", "On Sr the Se would change the volume by +4.1 Å³, ends 1.25 Å off the site, and has 2 P at 2.36 Å. On Ni it would change the volume by +13.0 Å³, ends 0.72 Å off the site, and has 2 P at 2.27 to 2.70 Å and 2 Ni at 2.41 Å.", "No site between the atoms was calculated. Each cell was relaxed again after the Se had been pushed 0.3 Å off its place, so that no symmetry could hold it. That lowered the cell's energy by 0.54 eV for the lone Se on Sr and 0.17 eV for the lone Se on Ni, and the results above are for those forms. A lower form may still have been missed. Zero-point motion and the entropy of vibrations are left out."]}, "run_times": {"this_property": ["Choice of a supercell: 3 s on 16 vCPUs (AMD EPYC).", "r²SCAN single point, 3 runs (5 atoms, 1,728 k-points): 13 to 14 s each on 4 vCPUs (AMD EPYC), summing to 41 s.", "r²SCAN single point, 10 runs (60 atoms): from 40 s (16 k-points, spin-polarised) to 6.5 min (144 k-points) on 16 vCPUs, summing to 20 min.", "r²SCAN relaxation in a fixed cell, 11 runs (60 atoms, 16 k-points): from 26 s (6 steps) to 1.8 min (9 steps) on 16 vCPUs (AMD EPYC), summing to 10 min.", "Together these used 8.2 vCPU-hours.", "Its runs, timed or not, include those on the perfect crystal, but not any shared ones behind its elements' energies and its competing phases."]}}